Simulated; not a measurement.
{"formula": "RbCuPaS3", "space_group": "Cmcm", "property": "relaxed structure and formation energy", "method": {"name": "r²SCAN+rVV10", "program": "dft", "known_error": "On compounds of Pa to Cm in our tests, with or without rVV10, it missed over 50 measured formation enthalpies by 0.07 to 0.08 eV per atom and 147 volumes by 2.2% on average. Its competing phases and elements may have used any of our builds. Put on one zero, their energies agreed within 0.13 meV per atom in nine of ten, but about one magnetic run in fifty ended in another state."}, "notes": ["A learned potential took the relaxation's first steps, and DFT finished it. No distortion of lower symmetry was looked for, except any that an order of spins or orbitals brings, so the crystal may be unstable against one.", "The values with spin–orbit coupling rest on a further run, with no atom moved and the spins started along c. All the others leave it out. With Pa to Cm we haven't tested the coupling's effect on the formation energy against measurement, and it can differ much between functionals and between programs.", "The hull is built from a list of measured and predicted phases of these elements, in the same method. Most of those were relaxed by a learned potential and then loosely by DFT, which in a few left the potential's cell as it was.", "In our tests the cohesive energies of 22 transition metals missed by 0.4 eV per atom on average, and a compound carries its elements' errors in proportion.", "In our tests the cohesive energies of Th to Cm missed by up to 1 eV per atom.", "A label such as S1 counts that element's sites, in the structure's order.", "The formation energy is relative to bcc Rb, fcc Cu, tetragonal Pa and orthorhombic S₈.", "Our list of phases has no other structure of this formula, so none was compared.", "Few compounds of Pa have been made, so a missing competing phase is likelier than usual.", "A partly filled 5f shell has several states in r²SCAN, and a calculation can end in one that is up to 0.1 eV per atom above the lowest, with another gap and another ranking of the magnetic orders.", "The moments on protactinium are the spins alone, without the orbital moment, which opposes the spin and is usually as large or larger. The real moments on protactinium, and their order, may be quite different, or they may vanish.", "Protactinium has no stable isotope, so this crystal is radioactive.", "Its gap is called direct or indirect in the zone of the magnetic cell, which is twice as large as the crystal's primitive cell and folds its bands. r²SCAN puts the filled 5f levels of protactinium too high and the empty ones too low, so the real gap may be much wider than r²SCAN's.", "With spin–orbit coupling a gap in r²SCAN+rVV10 is usually too narrow, so it needn't be nearer the real one than the gap without.", "r²SCAN+rVV10 can choose the wrong magnetic order, or give one to a crystal that really has none."], "structure": {"cell": {"a": 4.025, "b": 14.291, "c": 10.408}, "sites": [["Rb", "4c", 0, 0.2587, 0.25], ["Cu", "4c", 0, 0.5348, 0.25], ["Pa", "4a", 0, 0, 0], ["S", "4c", 0, 0.9427, 0.25], ["S", "8f", 0, 0.3778, 0.5634]], "relaxed_in": "r²SCAN+rVV10", "before_relaxation": {"source": "a calculated one from the Open Quantum Materials Database", "space_group": "Cmcm", "cell": {"a": 3.987, "b": 14.842, "c": 10.372}, "sites": [["Rb", "4c", 0, 0.2572, 0.25], ["Cu", "4c", 0, 0.532, 0.25], ["Pa", "4a", 0, 0, 0], ["S", "4c", 0, 0.9417, 0.25], ["S", "8f", 0, 0.3822, 0.5636]]}}, "values": {"formation_energy_eV_per_atom": -1.531, "energy_above_hull_meV_per_atom": 0, "cohesive_energy_eV_per_atom": 5.04, "band_gap_eV": 0.7, "gap_is_direct": false, "least_direct_gap_eV": 0.71, "density_g_per_cm3": 5.28, "volume_Å3_per_atom": 24.95, "magnetic_order": "antiferromagnetic", "kind_of_order_is_decided_in_this_method": true, "net_moment_μB_per_formula_unit": 0.0, "formation_energy_with_spin_orbit_eV_per_atom": -1.528, "band_gap_with_spin_orbit_eV": 0.56, "dimensions_of_bonding": 3, "is_polar": false, "nearest_neighbours_Å": {"Cu–S": 2.31, "Pa–S": 2.73, "Rb–S": 3.31}, "neighbours": {"Rb": "8 S (2 at 3.31, 4 at 3.41 and 2 at 3.68 Å)", "Cu": "4 S (2 at 2.31 and 2 at 2.40 Å) and 4 Pa at 3.33 Å [CuS₄ tetrahedron, angles 107 to 115°]", "Pa": "6 S (2 at 2.73 and 4 at 2.75 Å) and 4 Cu at 3.33 Å [PaS₆ octahedron, angles 86 to 94°]", "S1": "2 Cu at 2.40 Å (114° apart), 2 Pa at 2.73 Å and 2 Rb at 3.31 Å", "S2": "1 Cu at 2.31 Å, 2 Pa at 2.75 Å and 3 Rb (2 at 3.41 and 1 at 3.68 Å)"}, "shortest_distances_of_other_pairs_Å": {"Rb–Cu": 3.78}, "lowest_mixture_of_other_formulas": [{"formula": "RbPaS3", "space_group": "Pm-3m", "share_of_atoms": 0.833, "formation_energy_eV_per_atom": -1.804, "structure_is_from": "OQMD"}, {"formula": "Cu", "share_of_atoms": 0.167}], "energy_above_that_mixture_meV_per_atom": -27}, "notes_on_the_results": {"notes": ["Through its 4 S, Cu shares edges with 4 Pa, and corners with 2 Cu (Cu–S–Cu 114°). Through its 6 S, Pa shares edges with 4 Cu and 2 Pa, and corners with 2 Pa (Pa–S–Pa 145°). That count leaves out Rb.", "The relaxed crystal is itself among the listed phases, one built by analogy with a form of RbCuUS₃.", "Spin–orbit coupling changes the gap by at most a third, and on average narrows the direct gaps by under a third of the least one, so the bands are taken not to be inverted by it."]}, "run_times": {"relaxation_and_ground_state": ["The learned potential PET-MAD, first guess at the structure, which DFT may not use (12 atoms): 9 s on 4 vCPUs (AMD EPYC).", "r²SCAN+rVV10 single point, 2 runs (12 atoms): 16 s (160 k-points, light settings) and 26 s (48 k-points, spin-polarised) on 4 vCPUs (Intel Xeon).", "r²SCAN+rVV10 single point, 12 runs (spin-polarised): from 16 s (12 atoms, 160 k-points, light settings) to 93 s (24 atoms, 96 k-points, light settings) on 16 vCPUs (Intel Xeon), summing to 8.9 min.", "r²SCAN+rVV10 relaxation, 2 runs (spin-polarised, 5 steps): 29 s (12 atoms, 144 k-points) and 64 s (24 atoms, 36 k-points) on 16 vCPUs (Intel Xeon).", "r²SCAN+rVV10 single point with band energies, 3 runs (24 atoms, spin-polarised): from 31 s (20 k-points, bands at 17 k-points) to 1.7 min (72 k-points, bands at 110 k-points) on 16 vCPUs (Intel Xeon), summing to 3.7 min.", "r²SCAN+rVV10+SOC single point with band energies, 2 runs (24 atoms, 20 k-points): 1.9 min (bands at 17 k-points) and 2.2 min (with a search for the band edges over many further k-points) on 16 vCPUs (Intel Xeon).", "Together these used 4.9 vCPU-hours."]}}